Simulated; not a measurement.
{"film": "amorphous Ga–Zn oxide (Ga:Zn = 2:1)", "defect": "one added H", "method": "Plane-wave PAW DFT in VASP 6.6.1, with the potentials In_d, Ga_d_GW, Zn, O and H, at 450 eV, in a periodic amorphous cell of about 72 metal atoms, made self-consistent at the one k-point (¼, ¼, ¼). Each run begins with a rough one in PBEsol, which in a charged cell gives a BRMIX warning, as it starts from neutral atoms. Every run is a single point at a structure that r²SCAN relaxed in our DFT code, in a cell that a learned potential had quenched. A defect's structure is a minimum from a search about one site. It needn't be the lowest there, nor its charge the stable one. The cell has one defect for about 100 O, and a uniform background cancels any charge. Its O are matched to the perfect film's by the least movement, which also names any vacant site, and a distance from the defect is from the nearest of that site and its H. r²SCAN and LAK are meta-GGAs, and HSE06 is a screened hybrid. A shift is a core electron's binding energy, as XPS sees it, less its element's mean in the perfect cell. An initial-state shift has no hole, and is that of the depth of r²SCAN's 1s level, for the metals too. A shift with the hole comes from the cost in total energy of taking an electron from one atom's O 1s, In 3d, Ga 2p or Zn 2p shell and out of the cell, while the valence electrons relax, without spin, and the atoms and the other core electrons are held. That cost less the 1s level's depth is set against its mean over eight O, or two atoms of that metal, drawn at random from the perfect cell, and the difference is added to the initial-state shift. A defect's cell is aligned with the perfect one on the levels of the half of the atoms that lie furthest from the defect. The atoms described are any hydroxyl's O, the nearest metal to any H on metal and, where electrons are trapped, the nearby metal or pair of metals whose spheres gain most s electrons in r²SCAN. Beside an H, those must also match the metals that hold the electrons in our DFT code. If that leaves no O or no metal, the most changed one is added, which is that within 4 Å whose 1s level the defect moves most, up or down. In, Ga and Zn count as bonded to O within 2.65, 2.35 and 2.5 Å, and to H within 2.45, 2.2 and 2.25, and H to O within 1.3.", "film's_making": "The film is modelled by 8 cubic, periodic and stoichiometric cells of 168 atoms, with no surface and no hydrogen of their own. A learned potential cooled each from a melt, at 10 K/ps from 1,900 to 700 K, at no pressure. r²SCAN relaxed the cells to zero pressure, though a cube keeps a shear stress of about 1 GPa, and aged them: it put a vacancy (neutral, and +2) or a proton at each O, or a hydride beside each metal atom, relaxed, undid that and relaxed again, and kept any form that was over 0.04 eV lower with no O–O or metal–metal bond. A wider search can still find lower ones. A sputtered or ALD film isn't made so, and its structure may differ.", "known_errors": "An initial-state shift can have the wrong sign beside a defect: in our first 450 or so defects, r²SCAN's hole added 0.4 to 1.0 eV at a hydroxyl, and took 0.3 to 1.0 eV from a metal with trapped electrons, 0.2 ± 0.1 from a hydride's metal and 0.1 ± 0.2 from an O beside a vacancy. Beside a charged defect that was alone, with no free carriers, the shifts would be roughly 0.2 eV higher for each positive charge and lower for each negative one, which can be 100% of them, and that isn't added. The few drawn atoms leave the zero of the shifts with a hole unsure by about 0.04 eV, or 8% of a shift of 0.5 eV. In five defects' cells, a cutoff of 600 eV or four k-points moved r²SCAN's shifts by at most 0.01 eV, or 2% of their mean size. Between gases, such shifts were within about 5% of those of PySCF with all electrons, though each metal had only two or three gases. No larger cell was tried, and no second code has repeated a film.", "lab_check": "Against hydroxyls' measured O 1s shifts in eight crystalline hydroxides and oxyhydroxides, r²SCAN's were 14% (0.16 eV) off on average, mostly too small, which passes our bar of 25%. LAK's and HSE06's were 12% off. In amorphous InGaZnO₄, ZnGa₂O₄ and ZnAl₂O₄, seven separations of O 1s from a metal's line, less the same in that metal's own oxide, were 92% (0.23 eV) off in r²SCAN, which misses that bar, though the sources themselves scatter by 0.1 to 0.3 eV. The shifts of metal–metal bonds in GaSe and InSe had the right sign and were 33% too small, but are too few for a test. No shift at a vacancy or a hydride was checked.", "series": "XPS shifts: added H atoms in amorphous Ga–Zn oxide (Ga:Zn = 2:1)", "cell": {"name": "cell 6, site 79", "atoms_with_no_defect": "Ga48 Zn24 O96", "side_Å": 12.84, "film's_density_g/cm³": 5.08}, "charge": "−1", "hydrogen_is": "H on metal", "atoms_within_4_Å_of_the_defect_or_described_below,_by_their_numbers_in_this_cell,_xyz_in_Å": "H 168: 0.00 0.00 0.00; Ga 40: 0.55 1.10 -1.00; Zn 52: 0.47 0.15 2.04; O 129: -0.16 2.00 1.48; O 91: 0.92 -0.02 -2.43; O 86: 1.60 -2.26 -0.15; O 132: -1.39 -0.32 2.40; Zn 53: 0.84 -1.92 -1.88; O 122: 2.18 1.76 -0.48; O 79: -0.72 2.55 -1.12; Ga 35: -1.68 2.30 0.51; O 157: -1.07 -2.00 -2.11; O 136: -2.96 1.06 0.08; O 78: 1.48 -1.43 2.52; O 95: -1.52 -2.83 0.92; Zn 66: 3.22 0.80 1.00; O 107: 2.16 1.59 2.45; Ga 31: 1.23 -3.05 1.57; Ga 44: -2.40 -1.83 2.17; Zn 71: -1.70 -3.26 -0.93; Ga 20: 1.18 3.20 1.89; O 121: -2.32 0.65 -3.11", "about_this_form": ["This form came from a search for H on metal, which usually isn't the lowest at this charge: in r²SCAN a hydroxyl beside a metal–metal bond is often lower.", "The film doesn't go back once this defect is undone, so its changes include a lasting rearrangement."], "atoms": [{"line": "O 1s of atom 122", "is": "the most changed O within 4 Å", "neighbours_(and_how_many_O_each_metal_has)": "Ga at 1.83 Å (3 O), Ga at 1.84 Å (4 O), Zn at 2.05 Å (4 O)", "from_the_defect_Å": 2.84, "in_the_perfect_film": "Ga at 1.83 Å (4 O), Ga at 1.86 Å (4 O), Zn at 2.14 Å (4 O)", "moved_from_there_Å": 0.34, "initial-state_shift_in_r²SCAN_eV": -0.34, "of_which_the_change_from_the_perfect_film_eV": -0.44, "shift_with_the_hole_eV": {"r²SCAN": -0.33, "LAK": -0.32, "HSE06": -0.35}}, {"line": "Ga 2p of atom 40", "is": "the nearest metal to an H on metal", "neighbours": "O at 1.83, 1.85 and 1.94 Å; H at 1.58 Å; nearest metal Ga at 2.95 Å", "from_the_defect_Å": 1.58, "in_the_perfect_film": "O at 1.83, 1.85, 1.90 and 1.93 Å; nearest metal Ga at 2.77 Å", "moved_from_there_Å": 1.0, "initial-state_shift_in_r²SCAN_eV": -0.08, "of_which_the_change_from_the_perfect_film_eV": -0.5, "shift_with_the_hole_eV": {"r²SCAN": -0.22, "LAK": -0.25, "HSE06": -0.26}}], "other_atoms_within_4_Å": {"columns": "the atom (and its neighbours), its distance from the defect in Å, its initial-state shift in r²SCAN, and the change in that from the perfect film, in eV", "rows": ["Zn 52 (4 O and 1 H, was 4 O) 2.10 0.14 -0.11", "O 129 (Ga2Zn) 2.49 -0.42 -0.24", "O 91 (Ga2Zn) 2.60 -0.25 -0.10", "O 86 (Ga2Zn) 2.78 -0.47 -0.09", "O 132 (Ga2Zn) 2.79 -0.53 -0.05", "Zn 53 (4 O) 2.81 -0.46 -0.03", "O 79 (Ga3) 2.88 0.45 -0.36", "Ga 35 (4 O) 2.90 0.18 -0.12", "O 157 (GaZn2) 3.10 -0.49 -0.07", "O 136 (Ga2Zn) 3.14 0.01 -0.09", "O 78 (GaZn2) 3.25 -0.59 -0.07", "O 95 (Ga2Zn) 3.34 -0.54 -0.04", "Zn 66 (4 O) 3.46 0.18 -0.28", "O 107 (Ga2Zn2) 3.64 0.14 -0.20", "Ga 31 (5 O) 3.64 -0.02 0.04", "Ga 44 (4 O) 3.71 -0.47 0.00", "Zn 71 (3 O) 3.79 -0.18 -0.04", "Ga 20 (4 O) 3.90 0.10 -0.03", "O 121 (GaZn2) 3.93 -0.46 -0.03"]}, "initial-state_shifts_in_r²SCAN_of_the_cell's_96_O": {"mean_change_from_the_perfect_film_of_the_12_within_4_Å_eV": -0.15, "greatest_eV": {"here": 0.76, "at_the_same_sites_in_the_perfect_film": 0.83}, "number_over_+0.8_eV": {"here": 0, "at_the_same_sites_in_the_perfect_film": 2}}, "rough_addition_to_the_shifts_beside_the_defect_if_it_were_alone,_with_no_background_or_free_carriers,_as_a_point_charge_in_the_film's_calculated_static_permittivity_eV": -0.25, "mean_seconds_for_one_hole_on_16_vCPUs,_with_the_last_two_starting_from_r²SCAN's_orbitals": {"the start in PBEsol": 228, "r²SCAN": 271, "LAK": 321, "HSE06": 2803}, "run_times": ["r²SCAN ground state, with core levels and field gradients, in VASP, 2 runs (168 to 169 atoms): 411 to 548 s each on 16 vCPUs (AMD EPYC, Intel Xeon).", "single points with a core hole in r²SCAN, then LAK, then HSE06, in VASP, 2 runs (169 atoms): 3,614 to 3,636 s each on 16 vCPUs (AMD EPYC).", "LAK ground state, with core levels and field gradients, in VASP (169 atoms): 451 s on 16 vCPUs (AMD EPYC).", "HSE06 ground state, with core levels and field gradients, in VASP (169 atoms): 3,668 s on 16 vCPUs (Intel Xeon)."]}